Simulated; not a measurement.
{"formula": "Nb2AuC", "space_group": "R-3m", "property": "electric field gradients and quadrupole couplings", "method": {"name": "r²SCAN", "program": "dft", "known_error": "These runs use's own PAW data, which differ from the ground state's."}, "notes": ["The gradients are for atoms at rest. Vzz is the tensor's principal value of largest size. A coupling is the size of eQVzz/h, for the isotope's tabulated quadrupole moment Q (Stone, IAEA, INDC(NDS)-0833, 2021).", "Spin–orbit coupling is left out, which can move the gradients at and beside Au. In our tests it moved some heavy elements' by next to nothing, and Bi's in Bi₂Se₃ by over half."], "caution": "Some of these results are doubtful; see the notes after them.", "values": {"sites": {"Nb": {"Vzz_1e21_V_per_m2": 3.57, "asymmetry": 0.0, "isotope": "93Nb", "quadrupole_coupling_size_MHz": 27.6, "highest_NQR_line_MHz": 4.6}, "Au": {"Vzz_1e21_V_per_m2": -30.0, "asymmetry": 0.0, "Vzz_axis": "along c", "isotope": "197Au", "quadrupole_coupling_size_MHz": 397, "highest_NQR_line_MHz": 199}, "C": {"Vzz_1e21_V_per_m2": -0.01}}}, "structure": {"cell": {"a": 3.165, "c": 20.787}, "sites": [["Nb", "6c", 0, 0, 0.2234], ["Au", "3a", 0, 0, 0], ["C", "3b", 0, 0, 0.5]], "relaxed_in": "r²SCAN", "starting_structure": "a calculated one from the Open Quantum Materials Database"}, "ground_state": {"method": "r²SCAN", "program": "dft", "energy_above_hull_meV_per_atom": 0, "magnetic_order": "none"}, "notes_on_the_results": {"notes": ["By Löwdin's projections in the DFT code, Au's d orbitals hold 9.59 electrons, and dxy + dx²−y² − (dxz + dyz)/2 − dz² is +0.11, with z along the axis of Vzz. These counts move charge from anions to cations, so they compare only between sites with like neighbours, and to about 0.03 electron. A positive imbalance makes Vzz more positive, but uneven p orbitals, which aren't counted, often outweigh it.", "The gradient at Au is less sure than the known error says. Those of linear gold(I) were 11 to 38% too small, and those of square-planar gold(III) up to 1.9 mm/s off, most of all where the measured one is near zero.", "At Nb and C, a coarser mesh of k-points may change the gradient by up to a quarter, or by 0.04 × 10²¹ V/m² where it is small.", "At C the asymmetry comes out as 0.00. Only Vzz is given as a value, and it shows only that the gradient is near zero, since in a metal so small a one may be mostly the k-mesh's noise."]}, "run_times": {"this_property": ["r²SCAN single point with electric field gradients (4 atoms, 17,150 k-points): 73 s on 4 vCPUs (Intel Xeon).", "r²SCAN single point with electric field gradients on a coarser k-mesh as a check (4 atoms, 8,000 k-points): 45 s on 4 vCPUs (Intel Xeon).", "r²SCAN single point (4 atoms, 4,624 k-points): 25 s on 4 vCPUs (AMD EPYC).", "Together these used 9.5 vCPU-minutes."]}}